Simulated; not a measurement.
{"formula": "RbK2VSe4", "space_group": "I-42m", "property": "band gap", "method": {"name": "HSE06, without phonons or spin–orbit coupling, but for the values that name the coupling", "program": "dft", "known_error": "We have no test on such crystals, and in our tests on other compounds of early transition metals HSE06 was usually wider than the measured gap, mostly an edge of absorption, by 0.4 to 1.0 eV."}, "notes": ["Coordinates of k are in the reciprocal axes of the conventional cell."], "values": {"band_gap_eV": 1.96, "gap_type": "direct", "valence_top_at": "zone-boundary point k = (0, 0, 1)", "conduction_bottom_at": "zone-boundary point k = (0, 0, 1)", "least_direct_gap_eV": 1.96, "band_gap_with_spin_orbit_eV": 1.91}, "structure": {"cell": {"a": 7.846, "c": 8.15}, "sites": [["Rb", "2a", 0, 0, 0], ["K", "4c", 0, 0.5, 0], ["V", "2b", 0, 0, 0.5], ["Se", "8i", 0.1689, 0.1689, 0.3386]], "relaxed_in": "r²SCAN+rVV10", "starting_structure": "a calculated one from the Open Quantum Materials Database"}, "ground_state": {"method": "r²SCAN+rVV10", "program": "dft", "energy_above_hull_meV_per_atom": 54, "band_gap_eV": 1.3, "magnetic_order": "none"}, "notes_on_the_results": {"notes": ["The gap with spin–orbit coupling is HSE06's, less the 0.05 eV that the coupling takes from the gap in r²SCAN on this structure."]}, "run_times": {"this_property": ["HSE06 single point (8 atoms, 4×4×4 k-mesh): 24 s on 16 vCPUs (Intel Xeon).", "r²SCAN single point, 2 runs (8 atoms): 10 s (32 k-points) and 21 s (192 k-points) on 4 vCPUs (Intel Xeon).", "r²SCAN single point with band energies, 2 runs (8 atoms, 32 k-points): 12 s (bands at 3 k-points) and 16 s (bands at 34 k-points) on 4 vCPUs (Intel Xeon).", "r²SCAN+SOC single point with band energies (8 atoms, 32 k-points, with a search for the band edges over many further k-points): 27 s on 16 vCPUs (Intel Xeon).", "Together these used 18 vCPU-minutes.", "Of these, the runs added for a study of the band edges with spin–orbit coupling (methods run: r²SCAN, r²SCAN+SOC) used 11 vCPU-minutes.", "A calculation may also rest on runs that weren't added for it."]}}